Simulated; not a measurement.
{"formula": "Cs3K2IrO6", "space_group": "C2/m", "property": "Bader charges", "method": {"name": "r²SCAN, with Bader's analysis of the density", "program": "our DFT code", "known_error": "In our tests on over 100 crystals, our DFT code's and VASP's mean charges of an element differed by 0.01 e in the median, and by about 0.3 e at most, in perchlorates, where our DFT code's match a calculation with all the electrons."}, "notes": ["A Bader charge is not an oxidation state: in a salt it's usually smaller, and in an alloy it also counts how the atoms share the space.", "Our own script averages the atoms' charges, and gives any maximum of the density on a bond between two like atoms of a non-metal or metalloid to those atoms.", "Electrons between the atoms, as in an electride, count as an atom's unless the density has a maximum there.", "The values leave out spin–orbit coupling.", "The remaining notes are on the crystal's structure and ground state.", "Without a U, r²SCAN can turn an insulating oxide or halide with moments into a metal.", "The magnetic orders were compared without spin–orbit coupling, which is strong on Ir, and can change which is lowest.", "r²SCAN can give a metal moments that are too large, or that the real one lacks, and can choose the wrong order."], "caution": "The crystal's structure or ground state is in some doubt; see the notes after the results.", "values": {"mean_charges_e": {"Cs": 0.83, "K": 0.84, "Ir": 2.37, "O": -1.09}, "mean_basin_volumes_Å3": {"Cs": 31.3, "K": 19.3, "Ir": 10.6, "O": 15.1}}, "structure": {"cell": {"a": 6.543, "b": 11.291, "c": 6.698, "beta": 109.01}, "sites": [["Cs", "2a", 0, 0, 0], ["Cs", "4g", 0, 0.3295, 0], ["K", "4h", 0, 0.1662, 0.5], ["Ir", "2d", 0, 0.5, 0.5], ["O", "4i", 0.3188, 0, 0.6804], ["O", "8j", 0.1803, 0.3798, 0.6715]], "relaxed_in": "r²SCAN", "starting_structure": "a calculated one from the Alexandria database"}, "ground_state": {"method": "r²SCAN", "program": "our DFT code", "energy_above_hull_meV_per_atom": 18, "magnetic_order": "ferromagnetic", "kind_of_order_is_decided_in_this_method": false}, "notes_on_the_results": {"notes": ["The remaining notes are on the crystal's structure and ground state.", "The magnetic order is undecided, since the lowest states are too close to rank with confidence.", "Spin–orbit coupling takes the ground state's density of states at the Fermi level from 0.50 to 0.38 per eV per atom."]}, "run_times": {"this_property": ["Our DFT code, r²SCAN single point with Bader charges (12 atoms, 8×8×8 k-mesh, spin-polarised): 81 s on 16 vCPUs (Intel Xeon)."]}}